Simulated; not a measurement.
{"formula": "Sc2Rh3Pd3", "space_group": "Pmmm", "property": "electric field gradients and quadrupole couplings", "method": {"name": "r²SCAN", "program": "our DFT code", "known_error": "In our tests on 74 crystals, none a known magnet or with a U, 83 quadrupole couplings lay typically 10% from the measured ones, but small ones can be far off, and in four salts with nearly degenerate d orbitals Fe's Mössbauer splittings were mostly 1.6 to 3 times too large."}, "notes": ["The gradients are for atoms at rest. Vzz is the tensor's principal value of largest size. A coupling is the size of eQVzz/h, for the isotope's tabulated quadrupole moment Q (Stone, IAEA, INDC(NDS)-0833, 2021). A site's number counts its element's sites in the structure's order.", "The gradients are those of the magnetic state, whose order, uneven filling of the orbitals or slight distortion can give a site a gradient or an asymmetry that the structure's symmetry forbids. Where it makes a site's atoms differ, the largest is given. An NQR line leaves out the hyperfine field of that order, which would split it."], "caution": "Some of these results are doubtful; see the notes after them.", "values": {"sites": {"Sc": {"Vzz_1e21_V_per_m2": 0.35, "asymmetry": 0.73, "Vzz_axis": "along b", "isotope": "45Sc", "quadrupole_coupling_size_MHz": 1.87, "highest_NQR_line_MHz": 0.379}, "Rh1": {"Vzz_1e21_V_per_m2": -4.79, "asymmetry": 0.29}, "Rh2": {"Vzz_1e21_V_per_m2": -4.01, "asymmetry": 0.05}, "Rh3": {"Vzz_1e21_V_per_m2": -3.63, "asymmetry": 0.76}, "Pd1": {"Vzz_1e21_V_per_m2": -6.62, "asymmetry": 0.12, "isotope": "105Pd", "quadrupole_coupling_size_MHz": 106, "highest_NQR_line_MHz": 31.6}, "Pd2": {"Vzz_1e21_V_per_m2": -5.92, "asymmetry": 0.01, "isotope": "105Pd", "quadrupole_coupling_size_MHz": 94.4, "highest_NQR_line_MHz": 28.3}}}, "structure": {"cell": {"a": 3.929, "b": 3.971, "c": 7.811}, "sites": [["Sc", "2q", 0, 0, 0.247], ["Rh", "1b", 0.5, 0, 0], ["Rh", "1d", 0.5, 0, 0.5], ["Rh", "1e", 0, 0.5, 0], ["Pd", "1g", 0, 0.5, 0.5], ["Pd", "2t", 0.5, 0.5, 0.2488]], "relaxed_in": "r²SCAN", "starting_structure": "a calculated one from the Alexandria database"}, "ground_state": {"method": "r²SCAN", "program": "our DFT code", "energy_above_hull_meV_per_atom": 66, "magnetic_order": "antiferromagnetic"}, "notes_on_the_results": {"notes": ["The gradient at Pd1 and Pd2 is what is left of large parts that cancel. In our repeats of gradients over 0.3 × 10²¹ V/m² that passed our other checks, our DFT code's and VASP's sizes differed by over a quarter at 3 of 36 sites of Pd and 12 of 55 of Pt.", "At Rh1, Rh2, Rh3, Pd1 and Pd2, a coarser mesh of k-points may change the gradient by up to a quarter, or by 0.04 × 10²¹ V/m² where it is small.", "The remaining notes are on the crystal's structure and ground state.", "DFT often gives a metal weak moments that the real one lacks, so this one's may not be real.", "The ground state leaves out spin–orbit coupling, which is strong on Rh, and can change or remove the moments, and with them the order and any gap."]}, "run_times": {"this_property": ["Our DFT code, r²SCAN single point with electric field gradients, 2 runs (16 atoms, spin-polarised): 31 s (420 k-points) and 57 s (792 k-points) on 16 vCPUs (AMD EPYC)."]}}